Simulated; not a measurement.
{"formula": "BaYZn3CoO7", "space_group": "Cmc2_1", "property": "electric field gradients and quadrupole couplings", "method": {"name": "r²SCAN+U (U = 2.3 eV on Co)", "program": "dft", "known_error": "In our tests on 74 crystals, none a known magnet or with a U, 83 quadrupole couplings lay typically 10% from the measured ones, but small ones can be far off, and in four salts with nearly degenerate d orbitals Fe's Mössbauer splittings were mostly 1.6 to 3 times too large."}, "notes": ["The gradients are for atoms at rest. Vzz is the tensor's principal value of largest size. A coupling is the size of eQVzz/h, for the isotope's tabulated quadrupole moment Q (Stone, IAEA, INDC(NDS)-0833, 2021). A site's number counts its element's sites in the structure's order.", "The gradients are those of the magnetic state, whose order, uneven filling of the orbitals or slight distortion can give a site a gradient or an asymmetry that the structure's symmetry forbids. Where it makes a site's atoms differ, the largest is given. An NQR line leaves out the hyperfine field of that order, which would split it.", "The remaining notes are on the crystal's structure and ground state.", "In our tests on oxides, the gap in r²SCAN with a U missed measured ones by 0.5 eV on average, and was about as often too wide as too narrow.", "r²SCAN+U can choose the wrong magnetic order, or give one to a crystal that really has none.", "With a U, an order of the d orbitals can distort a crystal far more than it really does."], "caution": "Some of these results are doubtful; see the notes after them.", "structure": {"cell": {"a": 6.314, "b": 11.074, "c": 10.251}, "sites": [["Ba", "4a", 0, 0.1833, 0], ["Y", "4a", 0, 0.1688, 0.3518], ["Zn", "4a", 0, 0.3297, 0.6714], ["Zn", "8b", 0.2416, 0.0819, 0.6696], ["Co", "4a", 0, 0.4991, 0.9223], ["O", "4a", 0, 0.0155, 0.2118], ["O", "4a", 0, 0.3429, 0.477], ["O", "4a", 0, 0.4997, 0.7357], ["O", "8b", 0.2305, 0.4073, 0.9769], ["O", "8b", 0.2455, 0.252, 0.224]], "relaxed_in": "r²SCAN+U (U = 2.3 eV on Co)", "starting_structure": "a calculated one from the Materials Project"}, "values": {"sites": {"Ba": {"Vzz_1e21_V_per_m2": -4.87, "asymmetry": 0.55, "isotope": "137Ba", "quadrupole_coupling_size_MHz": 27.8, "highest_NQR_line_MHz": 14.6}, "Y": {"Vzz_1e21_V_per_m2": -2.2, "asymmetry": 0.99}, "Zn1": {"Vzz_1e21_V_per_m2": -4.15, "asymmetry": 0.89, "isotope": "67Zn", "quadrupole_coupling_size_MHz": 12.2, "highest_NQR_line_MHz": 3.3}, "Zn2": {"Vzz_1e21_V_per_m2": -4.64, "asymmetry": 0.24, "isotope": "67Zn", "quadrupole_coupling_size_MHz": 13.7, "highest_NQR_line_MHz": 4.06}, "Co": {"Vzz_1e21_V_per_m2": 17.9, "asymmetry": 0.14, "Vzz_axis": "at 48° to its shortest bond (to O)", "isotope": "59Co", "quadrupole_coupling_size_MHz": 182, "highest_NQR_line_MHz": 39.0}, "O1": {"Vzz_1e21_V_per_m2": -3.41, "asymmetry": 0.8, "isotope": "17O", "quadrupole_coupling_size_MHz": 2.11, "highest_NQR_line_MHz": 0.578}, "O2": {"Vzz_1e21_V_per_m2": 3.59, "asymmetry": 0.73, "isotope": "17O", "quadrupole_coupling_size_MHz": 2.22, "highest_NQR_line_MHz": 0.616}, "O3": {"Vzz_1e21_V_per_m2": -1.48, "asymmetry": 0.97, "isotope": "17O", "quadrupole_coupling_size_MHz": 0.915, "highest_NQR_line_MHz": 0.243}, "O4": {"Vzz_1e21_V_per_m2": 2.94, "asymmetry": 0.19, "isotope": "17O", "quadrupole_coupling_size_MHz": 1.82, "highest_NQR_line_MHz": 0.542}, "O5": {"Vzz_1e21_V_per_m2": 3.63, "asymmetry": 0.71, "isotope": "17O", "quadrupole_coupling_size_MHz": 2.25, "highest_NQR_line_MHz": 0.624}}}, "ground_state": {"method": "r²SCAN+U", "program": "dft", "energy_above_hull_meV_per_atom": 14, "magnetic_order": "antiferromagnetic"}, "notes_on_the_results": {"notes": ["Among the atoms of Co, Vzz lies along 2 different directions.", "By Löwdin's projections, Co's d orbitals hold 6.96 electrons, and dxy + dx²−y² − (dxz + dyz)/2 − dz² is +0.66, with z along the axis of Vzz. These counts move charge from anions to cations, so they compare only between sites with like neighbours, and to about 0.03 electron. A positive imbalance makes Vzz more positive, but uneven p orbitals, which aren't counted, often outweigh it.", "Where the asymmetry is near 1, Vzz's sign and axis say little.", "The remaining notes are on the crystal's structure and ground state.", "The crystal's relaxation began in space group P6_3mc with 26 atoms in the primitive cell, and didn't keep that symmetry.", "The electrons with a U may settle in several states, and this is the lowest that a search found in this cell."]}, "run_times": {"this_property": ["r²SCAN+U single point with electric field gradients (52 atoms, 54 k-points, spin-polarised): 3.2 min on 16 vCPUs (AMD EPYC).", "r²SCAN+U single point (52 atoms, 54 k-points, spin-polarised): 3.4 min on 16 vCPUs (AMD EPYC).", "Together these used 1.7 vCPU-hours."]}}